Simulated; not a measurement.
{"film": "amorphous In–Zn oxide (In:Zn = 2:1)", "defect": "one H in an oxygen vacancy", "method": "Plane-wave PAW DFT in VASP 6.6.1, with the potentials In_d, Ga_d_GW, Zn, O and H, at 450 eV, in a periodic amorphous cell of about 72 metal atoms, made self-consistent at the one k-point (¼, ¼, ¼). Each run begins with a rough one in PBEsol, which in a charged cell gives a BRMIX warning, as it starts from neutral atoms. Every run is a single point at a structure that r²SCAN relaxed in our DFT code, in a cell that a learned potential had quenched. A defect's structure is a minimum from a search about one site. It needn't be the lowest there, nor its charge the stable one. The cell has one defect for about 100 O, and a uniform background cancels any charge. Its O are matched to the perfect film's by the least movement, which also names any vacant site, and a distance from the defect is from the nearest of that site and its H. r²SCAN and LAK are meta-GGAs, and HSE06 is a screened hybrid. A shift is a core electron's binding energy, as XPS sees it, less its element's mean in the perfect cell. An initial-state shift has no hole, and is that of the depth of r²SCAN's 1s level, for the metals too. A shift with the hole comes from the cost in total energy of taking an electron from one atom's O 1s, In 3d, Ga 2p or Zn 2p shell and out of the cell, while the valence electrons relax, without spin, and the atoms and the other core electrons are held. That cost less the 1s level's depth is set against its mean over eight O, or two atoms of that metal, drawn at random from the perfect cell, and the difference is added to the initial-state shift. A defect's cell is aligned with the perfect one on the levels of the half of the atoms that lie furthest from the defect. The atoms described are any hydroxyl's O, the nearest metal to any H on metal and, where electrons are trapped, the nearby metal or pair of metals whose spheres gain most s electrons in r²SCAN. Beside an H, those must also match the metals that hold the electrons in our DFT code. If that leaves no O or no metal, the most changed one is added, which is that within 4 Å whose 1s level the defect moves most, up or down. In, Ga and Zn count as bonded to O within 2.65, 2.35 and 2.5 Å, and to H within 2.45, 2.2 and 2.25, and H to O within 1.3.", "film's_making": "The film is modelled by 8 cubic, periodic and stoichiometric cells of 168 atoms, with no surface and no hydrogen of their own. A learned potential cooled each from a melt, at 30 K/ps from 1,900 to 700 K, at no pressure. Most compositions were cooled more slowly, but those like this one then tend to crystallise. r²SCAN relaxed the cells to zero pressure, though a cube keeps a shear stress of about 1 GPa, and aged them: it put a vacancy (neutral, and +2) or a proton at each O, or a hydride beside each metal atom, relaxed, undid that and relaxed again, and kept any form that was over 0.04 eV lower with no O–O or metal–metal bond. A wider search can still find lower ones. A sputtered or ALD film isn't made so, and its structure may differ.", "known_errors": "An initial-state shift can have the wrong sign beside a defect: in our first 450 or so defects, r²SCAN's hole added 0.4 to 1.0 eV at a hydroxyl, and took 0.3 to 1.0 eV from a metal with trapped electrons, 0.2 ± 0.1 from a hydride's metal and 0.1 ± 0.2 from an O beside a vacancy. Beside a charged defect that was alone, with no free carriers, the shifts would be roughly 0.2 eV higher for each positive charge and lower for each negative one, which can be 100% of them, and that isn't added. The few drawn atoms leave the zero of the shifts with a hole unsure by about 0.04 eV, or 8% of a shift of 0.5 eV. In five defects' cells, a cutoff of 600 eV or four k-points moved r²SCAN's shifts by at most 0.01 eV, or 2% of their mean size. Between gases, such shifts were within about 5% of those of PySCF with all electrons, though each metal had only two or three gases. No larger cell was tried, and no second code has repeated a film.", "lab_check": "Against hydroxyls' measured O 1s shifts in eight crystalline hydroxides and oxyhydroxides, r²SCAN's were 14% (0.16 eV) off on average, mostly too small, which passes our bar of 25%. LAK's and HSE06's were 12% off. In amorphous InGaZnO₄, ZnGa₂O₄ and ZnAl₂O₄, seven separations of O 1s from a metal's line, less the same in that metal's own oxide, were 92% (0.23 eV) off in r²SCAN, which misses that bar, though the sources themselves scatter by 0.1 to 0.3 eV. The shifts of metal–metal bonds in GaSe and InSe had the right sign and were 33% too small, but are too few for a test. No shift at a vacancy or a hydride was checked.", "series": "XPS shifts: single H atoms in oxygen vacancies in amorphous In–Zn oxide (In:Zn = 2:1)", "cell": {"name": "cell 1, site 102", "atoms_with_no_defect": "In48 Zn24 O96", "side_Å": 13.05, "film's_density_g/cm³": 6.48}, "charge": "+1", "hydrogen_is": "H on metal", "metals_about_the_vacant_site_in_the_perfect_film": "In3", "atoms_within_4_Å_of_the_defect_or_described_below,_by_their_numbers_in_this_cell,_xyz_in_Å": "the vacant site: -0.03 -0.13 0.01; H 167: 0.00 0.00 0.00; In 22: 0.01 0.25 -1.79; In 35: -0.25 0.55 2.03; O 123: 1.37 -0.73 2.29; O 155: -0.86 2.38 1.15; O 108: -2.00 -0.73 -1.95; O 136: 1.64 1.84 -1.44; O 113: 2.94 -0.87 -0.79; O 103: -2.16 -0.23 2.44; O 121: -2.08 -2.59 0.81; O 104: -1.12 1.91 -2.63; In 6: 1.48 3.10 0.42; In 28: -3.29 -1.40 -0.31; O 73: 2.56 1.82 1.65; In 12: 2.96 -1.63 1.21; O 127: -3.51 0.70 -0.11; O 117: 0.92 -0.60 -3.41; Zn 58: -2.64 2.55 0.34; Zn 61: 3.39 0.98 -1.28; Zn 52: -1.85 -2.25 2.71", "about_this_form": ["The film doesn't go back once this defect is undone, so its changes include a lasting rearrangement."], "atoms": [{"line": "O 1s of atom 155", "is": "the most changed O within 4 Å", "neighbours_(and_how_many_O_each_metal_has)": "Zn at 1.96 Å (4 O), In at 2.12 Å (4 O), In at 2.19 Å (6 O), In at 2.56 Å (6 O)", "from_the_defect_Å": 2.78, "in_the_perfect_film": "Zn at 1.94 Å (4 O), In at 2.15 Å (6 O), In at 2.19 Å (6 O), In at 2.42 Å (6 O)", "moved_from_there_Å": 0.15, "initial-state_shift_in_r²SCAN_eV": 0.12, "of_which_the_change_from_the_perfect_film_eV": 0.33, "shift_with_the_hole_eV": {"r²SCAN": -0.05, "LAK": -0.05, "HSE06": -0.06}}, {"line": "In 3d of atom 22", "is": "the nearest metal to an H on metal", "neighbours": "O at 2.04, 2.18, 2.24 and 2.30 Å; H at 1.81 Å; nearest metal In at 3.31 Å", "from_the_defect_Å": 1.81, "in_the_perfect_film": "O at 2.05, 2.06, 2.16, 2.20 and 2.28 Å; nearest metal In at 3.18 Å", "moved_from_there_Å": 0.23, "initial-state_shift_in_r²SCAN_eV": 0.2, "of_which_the_change_from_the_perfect_film_eV": 0.33, "shift_with_the_hole_eV": {"r²SCAN": -0.01, "LAK": -0.06, "HSE06": 0.02}}], "other_atoms_within_4_Å": {"columns": "the atom (and its neighbours), its distance from the defect in Å, its initial-state shift in r²SCAN, and the change in that from the perfect film, in eV", "rows": ["In 35 (4 O and 1 H, was 6 O) 2.12 0.37 0.77", "O 123 (In3) 2.74 0.10 0.30", "O 108 (In4) 2.85 -0.18 -0.06", "O 136 (In3Zn) 2.85 0.43 0.01", "O 113 (In2Zn) 3.16 0.11 -0.01", "O 103 (In2Zn2, was In3Zn2) 3.24 0.00 0.25", "O 121 (In2Zn) 3.29 -0.56 -0.11", "O 104 (In4) 3.44 0.11 -0.01", "In 6 (6 O) 3.46 -0.15 0.15", "In 28 (5 O) 3.51 0.09 0.47", "O 73 (In3) 3.55 -0.36 0.04", "In 12 (5 O) 3.55 0.32 0.02", "O 127 (In3Zn) 3.58 0.12 0.06", "O 117 (In2Zn) 3.58 -0.28 -0.18", "Zn 58 (4 O) 3.68 0.29 0.19", "Zn 61 (4 O) 3.75 -0.18 -0.11", "Zn 52 (4 O, was 5 O) 3.89 -0.31 0.18"]}, "initial-state_shifts_in_r²SCAN_of_the_cell's_95_O": {"mean_change_from_the_perfect_film_of_the_11_within_4_Å_eV": 0.06, "greatest_eV": {"here": 0.69, "at_the_same_sites_in_the_perfect_film": 0.78}, "number_over_+0.8_eV": {"here": 0, "at_the_same_sites_in_the_perfect_film": 0}}, "rough_addition_to_the_shifts_beside_the_defect_if_it_were_alone,_with_no_background_or_free_carriers,_as_a_point_charge_in_the_film's_calculated_static_permittivity_eV": 0.18, "mean_seconds_for_one_hole_on_16_vCPUs,_with_the_last_two_starting_from_r²SCAN's_orbitals": {"the start in PBEsol": 260, "r²SCAN": 532, "LAK": 694, "HSE06": 2693}, "run_times": ["r²SCAN ground state, with core levels and field gradients, in VASP, 2 runs (168 atoms): 668 to 677 s each on 16 vCPUs (AMD EPYC, Intel Xeon).", "single points with a core hole in r²SCAN, then LAK, then HSE06, in VASP, 2 runs (168 atoms): 3,802 to 4,559 s each on 16 vCPUs (AMD EPYC).", "LAK ground state, with core levels and field gradients, in VASP (168 atoms): 554 s on 16 vCPUs (Intel Xeon).", "HSE06 ground state, with core levels and field gradients, in VASP (168 atoms): 3,195 s on 16 vCPUs (AMD EPYC)."]}